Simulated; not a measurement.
{"material": "amorphous SiO₂/largely crystalline HfO₂ with an oxide layer of 50% Mg and 50% Nb, at 10.9×10¹⁴ cations/cm²", "family": "thinner and thicker dipole layers between amorphous silica and largely crystalline hafnia", "design": {"dopant": "Mg", "codopant": "Nb", "share": 50, "cations": 12}, "added_cations_1e14_per_cm2": {"Mg": 5.44, "Nb": 5.44}, "method": "Learned potentials made this structure. NEP89 quenched the two films, and PET-MAD relaxed them, and then, with every mass set to 25 u, melted the middle of the stack at 5000 K, held it at 3200 K for 4.5 ps, cooled it to 1400 K in 9 ps and then to 100 K, and relaxed it. r²SCAN at 500 eV (PAW, Γ point, dipole correction) then relaxed it for up to 12 steps, towards 0.12 eV/Å. Atoms tagged 0 stayed where the potentials put them, and those tagged 2 moved as one body. The undoped stacks' and crystalline oxides' values were calculated beforehand in the DFT code, with the same PAW files. A threshold shift is the vacuum step of a blank, which is the same stack with a layer of HfO₂, less this stack's. The blank's layer has as many cations as this one. What HSE06 adds to the blank is taken from a blank with eight. No cell was tested for whether bonds still join the silica to the hafnia.", "check_against_measurements": "At this dose the method failed its check. With La, Al and Y, mean shifts from the blank were 0.37 V off, where predicting no shift gives 0.29, though the three came out in the measured order. From the stack with no layer, which wasn't the check's zero, they were 0.20 V off. The measured values were interpolated or scaled from other doses, and the other elements and quantities are unchecked at this one. Measured with Mg alone, in other stacks: −0.2 V (Ritzenthaler et al., ICICDT 2015) and −0.5 V (Sato et al., VLSI Symposium 2008), both at unknown doses. No measured shift was compared for Nb.", "limits": "There is no silicon channel, gate metal or fixed charge, and the layer was put at the interface by hand. The potentials have no explicit long-range electrostatics. PET-MAD's energies favour large dipoles more than r²SCAN's do, so it probably exaggerates differences between layers. The slab's free faces can set its gap. The melt's height is fixed by an assumed volume for each oxide, which the added thickness mostly repeats.", "note": "This is one small glass. Its step scatters from glass to glass by 0.6 to 1.2 V, depending on the layer, so only the mean of many is a prediction. A state's shares are as the DFT code divides it among the atoms, and another division would give other shares.", "zero_of_the_shifts": "The blank only adds HfO₂ to HfO₂, which should shift nothing, yet its vacuum step lies 0.41 ± 0.05 V from that of the stack with no layer, for an unknown cause. So the zero of these shifts is unsure by about that much, and those from the blank were mostly more negative than the measured ones. This layer's mean shift is negative from the blank and positive from the stack with no layer, so the calculation doesn't show which way it moves a threshold.", "threshold_shift_of_all_cells_V": {"mean": -0.16, "standard_error": 0.075, "cells": 128, "mean_from_the_stack_with_no_layer": 0.25}, "r2SCAN": {"vacuum_step_hafnia_less_silica_eV": -0.486, "slab_gap_eV": 3.379, "highest_filled_state_shares": {"Si": 0.0, "O": 0.93, "Hf": 0.05, "Mg": 0.01, "Nb": 0.01}, "lowest_empty_state_shares": {"Si": 0.0, "O": 0.31, "Hf": 0.03, "Mg": 0.0, "Nb": 0.66}, "threshold_shift_V": -1.427, "largest_force_left_eV_per_angstrom": 0.12, "dopants": {"Mg": {"effective_coordination_number": 4.51, "oxygen_bond_angstrom": 2.041, "share_of_its_oxygens_on_Si": 0.13, "share_of_its_oxygens_on_Hf": 0.61}, "Nb": {"effective_coordination_number": 4.6, "oxygen_bond_angstrom": 1.926, "share_of_its_oxygens_on_Si": 0.08, "share_of_its_oxygens_on_Hf": 0.54}}, "Si_O_Si_bridges": 46, "oxygens_on_one_Si": 4, "O_O_bonds": 0}, "structure_from_the_learned_potentials": {"cell_angstrom": [10.5, 10.5, 30.0], "elements": "Si O Si O O O O O O Si O O O O Si Si O Si O Si O O O O Si O Si Si O O Si O O Si Si Si O O O Si O Si O O O Si Si Si Si O O O O O O O O O O O Si Si O O Si O O Si O O O O O O O Hf Hf O O Hf O O O Hf O O Hf O Hf O O Hf O Hf O O Hf Hf O O Hf O O Hf O O O O Hf Hf Hf O O O O O Hf O Hf O O O O O O O O Hf Hf O O O Hf Hf Hf O O O O O O Hf Hf O O Mg Mg O O O Nb O O O O O O O Mg Mg O O O O O Mg Nb O O O Nb Mg Nb O Nb Nb O", "tags": "000101000011010100011110011110011111011001010010000110010001110111100011112121111121212121212111112212112121222211122122222112111221221212221222111111111111111111111111111111111", "positions_angstrom": [[9.522, 5.212, 6.436], [1.116, 10.161, 7.647], [8.882, 2.516, 6.43], [2.046, 6.899, 12.622], [2.77, 6.05, 5.604], [8.085, 3.271, 12.254], [8.828, 3.955, 5.653], [6.67, 3.954, 9.002], [2.35, 8.626, 5.722], [1.227, 9.735, 6.057], [10.344, 8.12, 12.411], [9.707, 5.444, 12.356], [7.623, 1.512, 6.163], [4.63, 8.146, 10.242], [9.323, 7.994, 6.376], [3.332, 4.417, 9.181], [2.025, 3.406, 5.342], [4.542, 7.228, 8.887], [2.175, 1.933, 7.392], [2.942, 0.196, 11.066], [8.252, 1.039, 10.899], [0.743, 1.773, 9.569], [2.445, 1.693, 11.543], [5.944, 7.46, 8.068], [6.15, 8.318, 6.688], [4.479, 10.431, 11.446], [9.18, 6.954, 12.033], [9.991, 7.986, 9.488], [2.821, 0.227, 9.452], [8.635, 5.38, 7.804], [1.447, 2.0, 5.935], [6.823, 9.507, 10.309], [6.029, 2.308, 10.904], [7.177, 8.486, 13.733], [9.361, 4.014, 11.653], [1.406, 2.684, 10.753], [1.71, 0.561, 5.214], [4.204, 3.087, 9.362], [5.93, 8.732, 12.682], [3.375, 7.465, 6.172], [9.518, 6.581, 5.594], [7.227, 1.898, 11.919], [7.717, 8.217, 6.268], [4.182, 5.755, 9.53], [3.365, 7.484, 7.798], [2.111, 4.739, 6.318], [1.372, 8.007, 11.673], [8.258, 4.146, 8.779], [6.875, 0.624, 7.329], [3.033, 4.495, 7.613], [9.944, 7.774, 7.882], [6.521, 1.28, 13.18], [0.207, 3.056, 11.827], [5.924, 9.937, 6.781], [8.842, 2.826, 8.028], [9.563, 9.491, 9.944], [4.935, 7.755, 5.717], [0.576, 4.932, 6.816], [10.242, 9.147, 5.688], [0.981, 7.662, 10.118], [8.161, 10.304, 9.835], [5.741, 2.693, 9.396], [5.98, 1.523, 8.321], [8.973, 7.074, 10.418], [5.494, 9.176, 11.184], [9.14, 4.3, 10.101], [7.942, 7.238, 12.976], [1.67, 0.915, 8.545], [10.326, 1.927, 6.058], [8.086, 10.448, 8.174], [2.047, 4.066, 10.158], [2.051, 9.473, 11.698], [3.434, 1.379, 15.375], [1.161, 4.12, 14.156], [1.508, 4.596, 24.781], [10.373, 2.238, 20.696], [8.513, 6.041, 23.251], [8.449, 6.278, 20.93], [6.593, 6.501, 18.984], [10.244, 7.735, 20.569], [1.554, 6.265, 21.053], [1.595, 1.041, 21.094], [6.756, 2.205, 22.775], [8.593, 10.365, 18.723], [1.502, 2.152, 24.718], [5.005, 3.557, 20.978], [3.257, 3.448, 24.358], [9.846, 3.812, 19.437], [6.758, 3.455, 24.362], [1.588, 7.593, 17.38], [5.011, 9.846, 24.778], [3.252, 2.436, 20.683], [10.255, 7.448, 22.76], [3.181, 7.682, 20.609], [8.576, 8.902, 20.776], [1.443, 8.778, 20.744], [10.165, 8.022, 16.904], [4.944, 10.233, 19.226], [6.761, 10.175, 22.964], [8.514, 9.853, 24.776], [6.607, 2.305, 20.721], [3.261, 4.919, 22.966], [10.308, 6.332, 18.984], [6.846, 7.767, 20.657], [10.258, 10.174, 22.954], [1.45, 3.532, 20.882], [3.256, 2.198, 22.77], [10.144, 8.992, 18.73], [5.011, 0.79, 23.256], [10.261, 8.702, 24.344], [1.509, 0.786, 23.243], [10.25, 2.202, 22.764], [8.601, 1.494, 17.393], [3.476, 6.492, 18.962], [8.457, 1.4, 21.051], [8.509, 2.16, 24.727], [5.011, 6.037, 23.254], [6.567, 1.24, 18.928], [3.263, 8.7, 24.348], [6.771, 7.453, 22.769], [3.265, 7.446, 22.765], [3.263, 10.171, 22.957], [5.005, 4.598, 24.786], [3.626, 1.352, 19.008], [5.001, 8.812, 20.717], [1.511, 7.405, 24.713], [5.048, 0.977, 21.11], [1.322, 4.852, 19.349], [8.452, 5.376, 18.846], [8.521, 7.409, 24.726], [6.76, 4.926, 22.972], [5.113, 9.302, 17.338], [8.509, 0.794, 23.249], [1.51, 6.032, 23.247], [5.037, 5.01, 19.489], [5.004, 2.155, 24.731], [10.35, 1.031, 19.133], [5.016, 7.406, 24.724], [8.51, 4.603, 24.782], [10.26, 4.92, 22.962], [5.031, 6.266, 21.122], [6.766, 8.703, 24.354], [10.257, 3.449, 24.354], [1.512, 9.846, 24.768], [3.271, 4.023, 19.329], [5.187, 1.397, 14.539], [8.134, 0.583, 15.527], [0.743, 1.93, 15.956], [6.877, 9.08, 18.979], [1.068, 0.59, 13.726], [6.635, 7.952, 17.15], [0.102, 6.756, 15.197], [8.256, 9.465, 16.894], [8.113, 4.13, 17.195], [8.376, 6.933, 17.303], [9.152, 1.936, 14.335], [1.859, 0.258, 17.487], [6.475, 1.74, 15.927], [10.157, 9.636, 13.778], [3.224, 2.816, 17.583], [0.246, 9.48, 15.624], [2.851, 6.198, 15.514], [6.655, 8.055, 15.199], [1.404, 3.696, 17.736], [8.23, 9.69, 13.944], [10.316, 2.51, 17.639], [1.536, 5.981, 14.367], [5.076, 6.87, 16.91], [5.193, 3.568, 17.646], [3.074, 9.01, 15.667], [0.394, 2.287, 14.221], [1.451, 10.237, 19.363], [2.034, 0.115, 15.745], [3.227, 9.052, 18.925], [3.432, 7.892, 17.227], [6.892, 2.729, 17.449], [7.036, 3.916, 19.526]]}, "structure_after_r2SCAN": {"cell_angstrom": [10.5, 10.5, 30.0], "elements": "Si O Si O O O O O O Si O O O O Si Si O Si O Si O O O O Si O Si Si O O Si O O Si Si Si O O O Si O Si O O O Si Si Si Si O O O O O O O O O O O Si Si O O Si O O Si O O O O O O O Hf Hf O O Hf O O O Hf O O Hf O Hf O O Hf O Hf O O Hf Hf O O Hf O O Hf O O O O Hf Hf Hf O O O O O Hf O Hf O O O O O O O O Hf Hf O O O Hf Hf Hf O O O O O O Hf Hf O O Mg Mg O O O Nb O O O O O O O Mg Mg O O O O O Mg Nb O O O Nb Mg Nb O Nb Nb O", "tags": "000101000011010100011110011110011111011001010010000110010001110111100011112121111121212121212111112212112121222211122122222112111221221212221222111111111111111111111111111111111", "positions_angstrom": [[9.522, 5.212, 6.436], [1.116, 10.161, 7.647], [8.882, 2.516, 6.43], [2.243, 6.83, 12.422], [2.77, 6.05, 5.604], [8.13, 3.234, 12.275], [8.828, 3.955, 5.653], [6.67, 3.954, 9.002], [2.35, 8.626, 5.722], [1.227, 9.735, 6.057], [10.497, 8.036, 12.336], [9.826, 5.378, 12.328], [7.623, 1.512, 6.163], [4.646, 8.151, 10.23], [9.323, 7.994, 6.376], [3.348, 4.418, 9.177], [2.025, 3.406, 5.342], [4.542, 7.228, 8.887], [2.175, 1.933, 7.392], [3.0, 0.198, 11.023], [8.311, 1.052, 10.831], [0.744, 1.768, 9.555], [2.521, 1.716, 11.46], [5.944, 7.46, 8.068], [6.15, 8.318, 6.688], [4.53, 10.426, 11.417], [9.325, 6.886, 11.976], [10.064, 7.981, 9.47], [2.854, 0.232, 9.409], [8.635, 5.38, 7.804], [1.447, 2.0, 5.935], [6.857, 9.498, 10.279], [6.075, 2.308, 10.902], [7.335, 8.435, 13.596], [9.404, 3.961, 11.651], [1.44, 2.685, 10.716], [1.71, 0.561, 5.214], [4.219, 3.093, 9.366], [6.015, 8.695, 12.638], [3.375, 7.465, 6.172], [9.518, 6.581, 5.594], [7.292, 1.865, 11.883], [7.717, 8.217, 6.268], [4.194, 5.757, 9.523], [3.365, 7.484, 7.798], [2.111, 4.739, 6.318], [1.504, 7.96, 11.567], [8.258, 4.146, 8.779], [6.875, 0.624, 7.329], [3.033, 4.495, 7.613], [9.944, 7.774, 7.882], [6.616, 1.145, 13.094], [0.252, 3.008, 11.795], [5.924, 9.937, 6.781], [8.842, 2.826, 8.028], [9.598, 9.47, 9.942], [4.935, 7.755, 5.717], [0.576, 4.932, 6.816], [10.242, 9.147, 5.688], [1.087, 7.678, 10.008], [8.199, 10.286, 9.819], [5.754, 2.69, 9.403], [5.98, 1.523, 8.321], [9.11, 7.0, 10.365], [5.541, 9.165, 11.169], [9.135, 4.255, 10.107], [8.03, 7.173, 12.82], [1.67, 0.915, 8.545], [10.326, 1.927, 6.058], [8.086, 10.448, 8.174], [2.048, 4.08, 10.131], [2.106, 9.461, 11.622], [3.675, 1.43, 15.399], [1.525, 4.014, 13.998], [1.908, 4.43, 24.479], [10.798, 2.18, 20.401], [8.913, 5.876, 22.949], [8.858, 6.111, 20.632], [6.994, 6.381, 18.707], [10.65, 7.593, 20.306], [1.892, 6.135, 20.808], [1.988, 0.914, 20.806], [7.156, 2.04, 22.473], [8.997, 10.335, 18.522], [1.901, 1.987, 24.416], [5.396, 3.42, 20.64], [3.657, 3.283, 24.055], [10.22, 3.733, 19.193], [7.158, 3.29, 24.059], [1.968, 7.55, 17.068], [5.411, 9.681, 24.475], [3.656, 2.262, 20.358], [10.655, 7.282, 22.458], [3.571, 7.512, 20.337], [8.959, 8.725, 20.56], [1.86, 8.641, 20.459], [10.49, 7.953, 16.69], [5.331, 10.093, 18.95], [7.161, 10.01, 22.662], [8.914, 9.688, 24.473], [7.003, 2.175, 20.427], [3.661, 4.754, 22.663], [10.738, 6.265, 18.66], [7.232, 7.629, 20.398], [10.658, 10.009, 22.652], [1.915, 3.421, 20.512], [3.656, 2.033, 22.468], [10.515, 8.925, 18.511], [5.411, 0.624, 22.953], [10.661, 8.536, 24.041], [1.909, 0.621, 22.941], [10.65, 2.037, 22.462], [8.971, 1.41, 17.174], [3.63, 6.198, 18.774], [8.859, 1.233, 20.675], [8.909, 1.994, 24.425], [5.411, 5.872, 22.952], [6.922, 1.134, 18.639], [3.662, 8.535, 24.046], [7.171, 7.288, 22.467], [3.664, 7.281, 22.463], [3.663, 10.006, 22.655], [5.405, 4.433, 24.483], [3.963, 1.14, 18.693], [5.395, 8.665, 20.451], [1.91, 7.24, 24.411], [5.447, 0.843, 20.807], [1.886, 4.826, 19.006], [8.895, 5.275, 18.59], [8.921, 7.244, 24.424], [7.16, 4.76, 22.67], [5.537, 9.305, 17.018], [8.909, 0.628, 22.947], [1.91, 5.867, 22.945], [5.4, 4.858, 19.16], [5.404, 1.99, 24.429], [10.787, 0.992, 18.83], [5.416, 7.24, 24.422], [8.91, 4.438, 24.48], [10.66, 4.754, 22.659], [5.414, 6.113, 20.804], [7.166, 8.538, 24.051], [10.656, 3.284, 24.051], [1.912, 9.681, 24.466], [3.715, 3.755, 18.925], [5.399, 1.275, 14.542], [8.418, 0.462, 15.368], [1.017, 1.79, 15.828], [7.268, 8.974, 18.745], [1.44, 0.567, 13.569], [6.995, 7.86, 17.001], [0.448, 6.602, 15.047], [8.643, 9.376, 16.689], [8.624, 4.001, 16.929], [8.746, 6.843, 17.045], [9.472, 1.715, 14.11], [2.189, -0.106, 17.252], [6.82, 1.631, 15.755], [10.357, 9.719, 13.549], [3.574, 2.664, 17.194], [0.567, 9.37, 15.324], [3.247, 6.214, 15.221], [6.914, 7.941, 15.063], [1.754, 3.706, 17.385], [8.42, 9.618, 13.744], [10.59, 2.599, 17.409], [1.863, 5.887, 14.177], [5.361, 6.801, 16.848], [5.627, 3.555, 17.304], [3.49, 9.005, 15.282], [0.7, 2.213, 14.1], [1.804, 10.134, 19.152], [2.314, 0.006, 15.52], [3.688, 8.824, 18.637], [3.767, 7.899, 16.853], [7.302, 2.678, 17.22], [7.446, 3.78, 19.217]]}, "run_times": ["melt and quench of 2 cells with the learned potential PET-MAD, 64 runs (177 atoms): 2,523 to 6,088 s each on 4 vCPUs (AMD EPYC, Intel Xeon).", "r²SCAN relaxation, 128 runs (177 atoms): 108 to 919 s each on 16 vCPUs (AMD EPYC, Intel Xeon).", "HSE06 single point, 4 runs (177 atoms): 481 to 632 s each on 16 vCPUs (AMD EPYC)."]}